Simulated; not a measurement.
{"formula": "Cs2LiMnBr6", "space_group": "P-3m1", "property": "plasma frequency and Fermi velocity", "method": {"name": "r²SCAN+U+rVV10 (U = 1.7 eV on Mn)", "program": "The DFT code and BoltzTraP2 26.3.1", "known_error": "In our tests on 28 metals, its plasma frequencies missed the measured ones by 13% in the median and were mostly too high, most of all in the magnets Fe and FeSn, at 1.7 and 2.6 times the measured."}, "notes": ["BoltzTraP2 interpolated the bands from 223 irreducible k-points. The sums over the Fermi surface are at 300 K, without spin–orbit coupling. The plasma frequency is Drude's, unscreened. All electrons are taken to have one mean free path λ, which isn't calculated. Correlations that make electrons heavier are left out.", "These figures depend on the U, and this method can leave a real Mott insulator metallic.", "These are the figures of the magnetic order that is given, and can change much with that order.", "The remaining notes are on the crystal's structure and ground state.", "r²SCAN+U+rVV10 can choose the wrong magnetic order, or give one to a crystal that really has none."], "caution": "Some of these results are doubtful; see the notes after them.", "structure": {"cell": {"a": 7.432, "c": 6.393}, "sites": [["Cs", "2d", "1/3", "2/3", 0.251], ["Li", "1a", 0, 0, 0], ["Mn", "1b", 0, 0, 0.5], ["Br", "6i", 0.1633, 0.8367, 0.7365]], "relaxed_in": "r²SCAN+U+rVV10 (U = 1.7 eV on Mn)", "starting_structure": "a calculated one, made by putting other elements into a structure from the Materials Project or the Crystallography Open Database and relaxing it with the learned potential PET-OMat"}, "values": {"plasma_frequency_eV": 0.94, "rms_fermi_velocity_1e5_m_per_s": 2.08, "resistivity_times_mean_free_path_1e-16_ohm_m2": 118, "lowest_plasma_frequency_eV": 0.13, "highest_plasma_frequency_eV": 1.15, "resistivity_times_mean_free_path_along_best_axis_1e-16_ohm_m2": 79.1, "resistivity_times_mean_free_path_along_worst_axis_1e-16_ohm_m2": null, "spin_polarisation_of_current_percent": 100}, "ground_state": {"method": "r²SCAN+U+rVV10", "program": "dft", "energy_above_hull_meV_per_atom": 8, "magnetic_order": "ferromagnetic", "kind_of_order_is_decided_in_this_method": false}, "notes_on_the_results": {"notes": ["The plasma frequency is 1.15 eV in the ab plane and 0.13 along c, with a root mean square of 0.94.", "The resistivity times λ is 79.1 × 10⁻¹⁶ Ω m² in the ab plane and 5300 along c, with a harmonic mean of 118. A product of over 999 isn't given as a value, since it is only rough, and the k-mesh's noise can make it far too low.", "The mean plasma frequency is 0.94 eV for the majority spin and 0.00 eV for the minority spin, which add in squares. In these sums the two spins have 0.24 and 0.00 states per eV and atom. With one relaxation time, the current's spin polarisation is 100%, in favour of the majority spin.", "A plasma frequency under 0.2 eV may be mostly the k-mesh's noise.", "In this method it has few carriers, whose number rests on a slight overlap of the bands, so these figures are only rough.", "The remaining notes are on the crystal's structure and ground state.", "The magnetic order is undecided, since the lowest states are too close to rank with confidence.", "The Mn ions lie on a symmetry axis and, by a rough count from the net moment, may have their d level partly filled. Uniform strains that split it led to no clearly lower state, but no run started from a Jahn–Teller distortion that alternates from ion to ion. So r²SCAN+U+rVV10 could have missed a gap that needs such a distortion, or an order of the orbitals or charges.", "The crystal comes out as a metal with its U, which suits insulators: a U favours moments, and an order of charges or orbitals that would open a gap can be missed."]}, "run_times": {"this_property": ["r²SCAN+U+rVV10 single point with band energies, 5 runs (10 atoms, 384 k-points, spin-polarised): from 14 s (bands at 223 k-points) to 66 s (bands at 320 k-points) on 16 vCPUs, summing to 2.9 min.", "BoltzTraP2, band interpolation and Boltzmann transport, 3 runs (10 atoms, 4 bands): from 2 s (51 irreducible k-points) to 3 s (223 irreducible k-points) on 4 vCPUs (AMD EPYC), summing to 8 s.", "Together these used 47 vCPU-minutes."]}}